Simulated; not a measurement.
{"material": "amorphous Hf₃₈La₃₁Zr₂₂Ta₉ oxide", "family": "amorphous high-κ oxides", "design": {"base": "Hf", "second": "La", "second_percent": 31, "third": "Zr", "third_percent": 22, "fourth": "Ta", "fourth_percent": 9, "nitrogen": 0}, "nominal_atomic_percent": {"Hf": 13.15, "La": 10.73, "O": 65.4, "Ta": 3.11, "Zr": 7.61}, "method": "The learned potential PET-MAD-S 1.6 cooled 6 melts of about 101 atoms (starting temperature 4200 to 4500 K) at 93 to 99 K/ps, with its pressure corrected to DFT's, to 45% of their starting temperature, and then to 300 K in a few ps. r²SCAN+rVV10 then relaxed each glass's atoms and volume at 0 K. Springs kept the hot anions from pairing. So fast a quench leaves more disorder than a real glass has, and the composition may really crystallise or unmix. VASP then calculated the cells in r²SCAN+rVV10 at one k-point, without spin. A cell counts as relaxed if no force is over 0.15 eV/Å. A learned potential proposes how the ions follow a strain or a field, and directions in which it slides are pinned. That can leave one cell's modulus a fifth too high. The moduli are Voigt's averages, an upper bound. Neighbours are counted within 1.32 times the cation's usual distance to its three nearest anions, and their means are over the cations. The mean bond length averages each kind of bond's median. The formation energy is from the elements' crystals and molecules, whose runs had their own cutoff and k-meshes, with no correction. The electrons' responses are plain r²SCAN's. The spectrum is of independent electrons on a finer mesh, with the empty bands raised by HSE06's shift. Tauc's line is fitted where α is 30,000 to 200,000 per cm, and no gap is given where it ends well below the cells' lowest transitions. The index is at 633 nm, from ε∞ in a finite field, with that spectrum's dispersion.", "check_against_measurements": {"summary": "Against measurements on dense films and bulk glasses of oxides and oxynitrides, this method's mean error, and its root-mean-square error in a change, were: density 1% low and 5% (45 cases); Young's modulus 18% low and 21% (29 cases); index 1% high and 3% (34 cases); dielectric constant κ 3% low and 37% (76 cases); Tauc gap 13% low and 23% (31 cases, and 1 with no value). Over amorphous materials of all sorts, they were 1% high and 2% for 50 bond lengths, and 1% high and 13% for 53 coordination numbers. No formation energy or thermal conductivity was compared.", "properties": {"density": {"bar": "met", "least_change_taken_as_resolved": "12%"}, "Young's modulus": {"bar": "missed, with an error in a change of 21% (23% among films), against a bar of 11% and 64% for predicting no change", "least_change_taken_as_resolved": "26%"}, "refractive index": {"bar": "missed, with an error in a change of 4.1% among films, against a bar of 3.5% and 19% for predicting no change", "least_change_taken_as_resolved": "7%"}, "dielectric constant κ": {"bar": "missed, with an error in a change of 37% (45% among films), against a bar of 15% and 90% for predicting no change", "least_change_taken_as_resolved": "57%"}, "Tauc gap": {"bar": "missed, with an error in a change of 23%, against a bar of 9% and 39% for predicting no change", "least_change_taken_as_resolved": "26%"}, "mean bond length": {"bar": "missed, with an error in a change of 2.7% among films, against a bar of 2% and 22% for predicting no change", "least_change_taken_as_resolved": "4%"}, "mean coordination number": {"bar": "missed, with an error in a change of 13% (15% among films), against a bar of 10% and 69% for predicting no change", "least_change_taken_as_resolved": "17%"}}}, "known_limit": "In the comparison with measurements, five of nine films with much La or Zr had a calculated κ of 1.6 to 1.8 times the measured one, though two of LaLuO₃ had a third too little. So a rise in κ that comes from adding either may not be real.", "density_g_per_cm3": {"mean": 7.311, "standard_error": 0.065, "cells": 6}, "youngs_modulus_gpa": {"mean": 116.732, "standard_error": 4.95, "cells": 6}, "refractive_index": {"mean": 2.082, "standard_error": 0.009, "cells": 4}, "static_dielectric_constant": {"mean": 21.28, "standard_error": 0.373, "cells": 4}, "tauc_gap_ev": {"mean": 5.123, "standard_error": 0.044, "cells": 4}, "mean_coordination": {"mean": 6.435, "standard_error": 0.08, "cells": 6}, "mean_bond_length_angstrom": {"mean": 2.231, "standard_error": 0.007, "cells": 6}, "formation_energy_ev_per_atom": {"mean": -3.674, "standard_error": 0.008, "cells": 6}, "reuss_lower_bound_on_youngs_modulus_gpa": 106.905, "neighbours": {"Hf": {"O": {"number": 6.101, "median_distance_angstrom": 2.102}}, "La": {"O": {"number": 7.308, "median_distance_angstrom": 2.495}}, "O": {"Hf": {"number": 1.22, "median_distance_angstrom": 2.102}, "La": {"number": 1.203, "median_distance_angstrom": 2.495}, "Ta": {"number": 0.263, "median_distance_angstrom": 1.944}, "Zr": {"number": 0.719, "median_distance_angstrom": 2.112}}, "Ta": {"O": {"number": 5.474, "median_distance_angstrom": 1.944}}, "Zr": {"O": {"number": 6.174, "median_distance_angstrom": 2.112}}}, "spectrum": {"note": "Near and below the gap it includes the defect states that so fast a quench leaves.", "photon_energy_ev": [4.1, 4.6, 5.1, 5.6, 6.1, 6.6, 7.1, 7.6, 8.1], "epsilon_2": [0.0, 0.0, 0.032, 0.34, 1.172, 2.671, 4.282, 5.025, 5.117]}, "notes_on_the_results": {"remarks": ["HSE06's highest filled and lowest empty levels at Γ, which may be a defect's, lie 4.72, 4.88, 5.08, 5.01 eV apart in the cells. It puts the six levels on each side of the gap 1.09 eV further apart, on average, than r²SCAN does.", "Tauc's line is fitted to the cells' mean r²SCAN spectrum of independent electrons, raised by that much, where α is 30,000 to 200,000 cm⁻¹. α first reaches 10,000 cm⁻¹ at 5.30 eV and 100,000 cm⁻¹ at 6.00 eV.", "The cells' own indices are 2.080, 2.105, 2.082, 2.059, and those cells' mean density is 7.335 g/cm³."]}, "run_times": ["melt and quench on the learned potential PET-MAD-S 1.6 (with VASP's single points, to correct its pressure), 6 runs (98 to 104 atoms): 8,244 to 11,027 s each on 4 vCPUs (AMD EPYC).", "r²SCAN+rVV10 relaxation in VASP, 6 runs (98 to 104 atoms): 496 to 4,114 s each on 16 vCPUs (AMD EPYC).", "r²SCAN response to a field in VASP, 4 runs (98 to 101 atoms): 1,655 to 4,829 s each on 16 vCPUs (AMD EPYC, Intel Xeon).", "r²SCAN+rVV10 force constants in VASP, 4 runs (98 to 101 atoms): 764 to 1,169 s each on 16 vCPUs (AMD EPYC, Intel Xeon).", "r²SCAN+rVV10 elastic constants in VASP, 6 runs (98 to 104 atoms): 1,792 to 3,880 s each on 16 vCPUs (AMD EPYC).", "HSE06 levels in VASP, 4 runs (98 to 101 atoms): 226 to 486 s each on 16 vCPUs (AMD EPYC, Intel Xeon).", "r²SCAN optical spectrum in VASP, 4 runs (98 to 101 atoms): 1,035 to 1,663 s each on 16 vCPUs (AMD EPYC)."]}